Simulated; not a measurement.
{"formula": "Li3SbSe3", "space_group": "R3c", "property": "relaxed structure and formation energy", "method": {"name": "r²SCAN", "program": "dft", "known_error": "On compounds other than oxides and halides in our tests, it missed measured formation enthalpies by 0.06 eV per atom and volumes by 1.6% on average. Its competing phases and elements may have used any of our builds. Put on one zero, their energies agreed within 0.13 meV per atom in nine of ten, but about one magnetic run in fifty ended in another state."}, "notes": ["A learned potential took the relaxation's first steps, and DFT finished it. No distortion of lower symmetry was looked for, except any that an order of spins or orbitals brings, so the crystal may be unstable against one.", "The values with spin–orbit coupling rest on a further run, with no atom moved. All the others leave it out.", "The hull is built from a list of measured and predicted phases of these elements, in the same method. Most of those were relaxed by a learned potential and then loosely by DFT, which in a few left the potential's cell as it was.", "The formation energy is relative to bcc Li, rhombohedral Sb and trigonal Se.", "The gap in r²SCAN is typically 20 to 30% too narrow, by our tests."], "values": {"formation_energy_eV_per_atom": -1.009, "energy_above_hull_meV_per_atom": 13, "cohesive_energy_eV_per_atom": 3.13, "band_gap_eV": 2.42, "gap_is_direct": false, "least_direct_gap_eV": 2.51, "density_g_per_cm3": 3.91, "volume_Å3_per_atom": 23.0, "magnetic_order": "none", "formation_energy_with_spin_orbit_eV_per_atom": -1.007, "band_gap_with_spin_orbit_eV": 2.33, "least_direct_gap_with_spin_orbit_eV": 2.49, "dimensions_of_bonding": 3, "is_polar": true, "nearest_neighbours_Å": {"Li–Se": 2.54, "Sb–Se": 2.59}, "neighbours": {"Li": "4 Se (1 at 2.54, 2 at 2.63 and 1 at 2.65 Å) [LiSe₄, with angles of 96 to 130°]", "Sb": "3 Se at 2.59 Å [SbSe₃ trigonal pyramid]", "Se": "4 Li (1 at 2.54, 2 at 2.63 and 1 at 2.65 Å) and 1 Sb at 2.59 Å"}, "shortest_distances_of_other_pairs_Å": {"Li–Li": 3.15, "Li–Sb": 3.45}, "lowest_mixture_of_other_formulas": [{"formula": "LiSbSe2", "space_group": "C2/c", "share_of_atoms": 0.571, "formation_energy_eV_per_atom": -0.718, "structure_is_by_analogy": true}, {"formula": "Li2Se", "space_group": "Fm-3m", "share_of_atoms": 0.429, "formation_energy_eV_per_atom": -1.429, "structure_is_from": "the Materials Project"}], "energy_above_that_mixture_meV_per_atom": 13}, "structure": {"cell": {"a": 11.251, "c": 8.812}, "sites": [["Li", "18b", 0.0215, 0.3987, 0], ["Sb", "6a", 0, 0, 0.4504], ["Se", "18b", 0.0955, 0.5486, 0.2481]], "relaxed_in": "r²SCAN", "before_relaxation": {"source": "a calculated one, made by putting other elements into a structure from the Materials Project or the Crystallography Open Database and relaxing it with the learned potential PET-OMat", "space_group": "R3c", "cell": {"a": 11.399, "c": 8.742}, "sites": [["Li", "18b", 0.0243, 0.3968, 0], ["Sb", "6a", 0, 0, 0.4486], ["Se", "18b", 0.096, 0.5469, 0.2498]]}}, "notes_on_the_results": {"notes": ["Through its 4 Se, Li shares edges with 2 Li, and corners with 8 Li (Li–Se–Li 89 to 148°) and 4 Sb. Through its 3 Se, Sb shares corners with 12 Li.", "Another structure of this formula, one built by analogy with a form of Li₃SbS₃, in space group Pna2_1, lies 11 meV per atom below the crystal. That structure has a formation energy of −1.020 eV per atom and 22.7 Å³ per atom, and is listed with 28 atoms in its primitive cell. On its own mesh of k-points, that structure's gap is 2.4 eV in r²SCAN.", "No moments survive from a start with parallel spins.", "The band gap is indirect, from a point near k = (0, 0.26, 0.48) to a point near k = (0, 0, 0.73). At their nearest, the two edges' k-points lie 0.24 Å⁻¹ apart. The least direct gap lies at the zone-boundary point k = (0.5, 0.5, 0). Here k is in the reciprocal axes of the conventional cell."]}, "run_times": {"relaxation_and_ground_state": ["r²SCAN single point, 3 runs (14 atoms): from 5 s (3×3×3 k-mesh) to 40 s (175 k-points) on 4 vCPUs, summing to 70 s.", "r²SCAN relaxation (14 atoms, 28 k-points, 6 steps): 16 s on 4 vCPUs (Intel Xeon).", "r²SCAN single point with band energies, 4 runs (14 atoms, 28 k-points): from 11 s (bands at 25 k-points) to 42 s (bands at 41 k-points) on 4 vCPUs, summing to 86 s.", "r²SCAN+SOC single point with band energies (14 atoms, 3×3×3 k-mesh, bands at 10 k-points): 9 s on 16 vCPUs (AMD EPYC).", "Together these used 14 vCPU-minutes."]}}